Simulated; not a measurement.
{"formula": "CaCu2Al", "space_group": "R-3m", "property": "relaxed structure and formation energy", "method": {"name": "r²SCAN", "program": "dft", "known_error": "On alloys and other crystals with few anions or none in our tests, it missed measured formation enthalpies by 0.05 eV per atom and volumes by 1.5% on average. Its competing phases and elements may have used any of our builds. Put on one zero, their energies agreed within 0.13 meV per atom in nine of ten, but about one magnetic run in fifty ended in another state."}, "notes": ["A learned potential took the relaxation's first steps, and DFT finished it. No distortion of lower symmetry was looked for, except any that an order of spins or orbitals brings, so the crystal may be unstable against one.", "The hull is built from a list of measured and predicted phases of these elements, in the same method. Most of those were relaxed by a learned potential and then loosely by DFT, which in a few left the potential's cell as it was.", "In our tests the cohesive energies of 22 transition metals missed by 0.4 eV per atom on average, and a compound carries its elements' errors in proportion.", "The states at the Fermi level are averaged over about 0.1 eV.", "The formation energy is relative to fcc Ca, fcc Cu and fcc Al."], "structure": {"cell": {"a": 4.221, "c": 14.983}, "sites": [["Ca", "3a", 0, 0, 0], ["Cu", "6c", 0, 0, 0.1906], ["Al", "3b", 0, 0, 0.5]], "relaxed_in": "r²SCAN", "before_relaxation": {"source": "a calculated one from the Alexandria database", "space_group": "R-3m", "cell": {"a": 4.255, "c": 14.976}, "sites": [["Ca", "3a", 0, 0, 0], ["Cu", "6c", 0, 0, 0.1933], ["Al", "3b", 0, 0, 0.5]]}}, "values": {"formation_energy_eV_per_atom": -0.276, "energy_above_hull_meV_per_atom": 0, "cohesive_energy_eV_per_atom": 3.64, "band_gap_eV": 0.0, "states_at_fermi_level_per_eV_per_atom": 0.39, "unenhanced_sommerfeld_coefficient_mJ_per_K2_per_mol_of_atoms": 0.92, "density_g_per_cm3": 4.18, "volume_Å3_per_atom": 19.27, "magnetic_order": "none", "dimensions_of_bonding": 3, "is_polar": false, "nearest_neighbours_Å": {"Cu–Al": 2.46, "Ca–Cu": 2.86}, "neighbours": {"Ca": "8 Cu (2 at 2.86 and 6 at 3.24 Å, the nearest two 180° apart) and 6 Al at 3.49 Å", "Cu": "3 Al at 2.46 Å, 3 Cu at 2.54 Å and 4 Ca (1 at 2.86 and 3 at 3.24 Å)", "Al": "6 Cu at 2.46 Å and 6 Ca at 3.49 Å [distorted icosahedron]"}, "lowest_mixture_of_other_formulas": [{"formula": "Ca3Cu4Al2", "space_group": "C2/m", "share_of_atoms": 0.6, "formation_energy_eV_per_atom": -0.261, "structure_is_from": "Alexandria"}, {"formula": "CaCu4Al", "space_group": "Cmmm", "share_of_atoms": 0.2, "formation_energy_eV_per_atom": -0.211, "structure_is_by_analogy": true}, {"formula": "CaCu6Al5", "space_group": "Fddd", "share_of_atoms": 0.2, "formation_energy_eV_per_atom": -0.342, "structure_is_by_analogy": true}], "energy_above_that_mixture_meV_per_atom": -9}, "notes_on_the_results": {"notes": ["Another structure of this formula, one from Alexandria in space group P6_3/mmc, lies 3 meV per atom below the crystal, which counts as a tie, and has nearly the same volume.", "No lower state came from starting with parallel spins."]}, "run_times": {"relaxation_and_ground_state": ["The learned potential PET-MAD, first guess at the structure, which DFT may not use (4 atoms): 10 s on 4 vCPUs (Intel Xeon).", "r²SCAN single point, 4 runs (4 atoms): from 3 s (500 k-points, light settings) to 5 s (500 k-points, spin-polarised, light settings) on 4 vCPUs (AMD EPYC), summing to 18 s.", "r²SCAN relaxation (4 atoms, 675 k-points, 4 steps): 8 s on 4 vCPUs (AMD EPYC).", "r²SCAN relaxation (4 atoms, 3,125 k-points, 5 steps): 10 s on 16 vCPUs (AMD EPYC).", "r²SCAN single point with band energies (4 atoms, 675 k-points, bands at 317 k-points): 8 s on 4 vCPUs (AMD EPYC).", "Together these used 5.6 vCPU-minutes."]}}